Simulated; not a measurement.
{"formula": "GdPdSb2", "space_group": "P4/nmm", "property": "Bader charges", "method": {"name": "r²SCAN, with Bader's analysis of the density", "program": "our DFT code", "known_error": "In our tests on over 100 crystals, our DFT code's and VASP's mean charges of an element differed by 0.01 e in the median, and by about 0.3 e at most, in perchlorates, where our DFT code's match a calculation with all the electrons."}, "notes": ["Sites are numbered by element in the order of the structure's list, and are given only where an element's atoms differ by 0.05 e or more.", "A Bader charge is not an oxidation state: in a salt it's usually smaller, and in an alloy it also counts how the atoms share the space.", "Our own script averages the atoms' charges, and gives any maximum of the density on a bond between two like atoms of a non-metal or metalloid to those atoms.", "Electrons between the atoms, as in an electride, count as an atom's unless the density has a maximum there.", "The values leave out spin–orbit coupling.", "The remaining notes are on the crystal's structure and ground state.", "r²SCAN can choose the wrong magnetic order in a metal."], "values": {"mean_charges_e": {"Gd": 1.58, "Pd": -0.61, "Sb": -0.48}, "charges_of_unlike_sites_e": {"Sb1": -0.6, "Sb2": -0.36}, "mean_basin_volumes_Å3": {"Gd": 18.4, "Pd": 19.4, "Sb": 28.9}}, "structure": {"origin_choice": 2, "cell": {"a": 4.433, "c": 9.72}, "sites": [["Gd", "2c", 0.25, 0.25, 0.2494], ["Pd", "2a", 0.75, 0.25, 0], ["Sb", "2b", 0.75, 0.25, 0.5], ["Sb", "2c", 0.25, 0.25, 0.843]], "relaxed_in": "r²SCAN", "starting_structure": "a calculated one from the Open Quantum Materials Database"}, "ground_state": {"method": "r²SCAN", "program": "our DFT code", "energy_above_hull_meV_per_atom": 49, "magnetic_order": "antiferromagnetic"}, "run_times": {"this_property": ["Our DFT code, r²SCAN single point with Bader charges (8 atoms, 486 k-points, spin-polarised): 4.0 min on 4 vCPUs (AMD EPYC)."]}}